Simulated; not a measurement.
{"formula": "Tl3ThSb3Se8", "space_group": "R-3m", "property": "relaxed structure and formation energy", "method": {"name": "r²SCAN+rVV10", "program": "our DFT code"}, "notes": ["A learned potential took the relaxation's first steps, and DFT finished it. No distortion of lower symmetry was looked for, except any that an order of spins or orbitals brings, so the crystal may be unstable against one.", "The values with spin–orbit coupling rest on a further run, with no atom moved. All the others leave it out. In our tests on ThN and ThTe, the coupling raised the formation energy by 0.01 eV per atom in our DFT code, but by 0.06 and 0.03 in VASP.", "The hull is built from a list of measured and predicted phases of these elements, in the same method. Most of those were relaxed by a learned potential and then loosely by DFT, which in a few left the potential's cell as it was.", "In our tests the cohesive energies of Th to Cm missed by up to 1 eV per atom.", "Without spin–orbit coupling, which lowers free atoms of Tl, Pb, Bi and Po, the cohesive energy is too high.", "A label such as Se1 counts that element's sites, in the structure's order.", "The formation energy is relative to hcp Tl, fcc Th, rhombohedral Sb and trigonal Se.", "Our list of phases has no other structure of this formula, so none was compared.", "Thorium has no stable isotope, so this crystal is radioactive.", "Its two gaps alone don't show whether spin–orbit coupling has inverted the bands.", "With spin–orbit coupling a gap in r²SCAN+rVV10 is usually too narrow, unless the bands are inverted, so it needn't be nearer the real one than the gap without."], "caution": "Some of these results are doubtful; see the notes after them.", "values": {"formation_energy_eV_per_atom": -0.686, "energy_above_hull_meV_per_atom": 33, "cohesive_energy_eV_per_atom": 3.58, "band_gap_eV": 0.37, "gap_is_direct": true, "least_direct_gap_eV": 0.37, "density_g_per_cm3": 6.76, "volume_Å3_per_atom": 30.18, "magnetic_order": "none", "formation_energy_with_spin_orbit_eV_per_atom": -0.654, "band_gap_with_spin_orbit_eV": 0.21, "least_direct_gap_with_spin_orbit_eV": 0.21, "dimensions_of_bonding": 3, "is_polar": false, "nearest_neighbours_Å": {"Sb–Se": 2.88, "Th–Se": 2.92, "Tl–Se": 3.23}, "neighbours": {"Tl": "6 Se (2 at 3.23 and 4 at 3.24 Å) [TlSe₆ octahedron, angles 80 to 100°]", "Th": "6 Se at 2.92 Å [ThSe₆ octahedron]", "Sb": "6 Se (4 at 2.88 and 2 at 2.89 Å) [SbSe₆ octahedron]", "Se1": "3 Sb at 2.89 Å and 3 Tl at 3.23 Å", "Se2": "2 Sb at 2.88 Å, 1 Th at 2.92 Å and 2 Tl at 3.24 Å"}, "lowest_mixture_of_other_formulas": [{"formula": "TlSbSe2", "space_group": "P2_1/m", "share_of_atoms": 0.8, "formation_energy_eV_per_atom": -0.389, "structure_is_from": "the Materials Project"}, {"formula": "ThSe2", "space_group": "Pnma", "share_of_atoms": 0.2, "formation_energy_eV_per_atom": -2.036, "structure_is_from": "the Materials Project"}], "energy_above_that_mixture_meV_per_atom": 33}, "structure": {"cell": {"a": 8.338, "c": 22.558}, "sites": [["Tl", "9d", 0.5, 0, 0.5], ["Th", "3a", 0, 0, 0], ["Sb", "9e", 0.5, 0, 0], ["Se", "6c", 0, 0, 0.2622], ["Se", "18h", 0.1643, 0.8357, 0.5953]], "relaxed_in": "r²SCAN+rVV10", "before_relaxation": {"source": "a calculated one from the Alexandria database", "space_group": "R-3m", "cell": {"a": 8.432, "c": 23.007}, "sites": [["Tl", "9d", 0.5, 0, 0.5], ["Th", "3a", 0, 0, 0], ["Sb", "9e", 0.5, 0, 0], ["Se", "6c", 0, 0, 0.2629], ["Se", "18h", 0.1652, 0.8348, 0.5968]]}}, "notes_on_the_results": {"notes": ["With a gap as narrow as this crystal's, r²SCAN+rVV10 can put the wrong valley lowest, as it does in Ge.", "Through its 6 Se, Tl shares edges with 4 Tl, 2 Th and 4 Sb, and corners with 6 Sb. Through its 6 Se, Th shares edges with 6 Tl and 6 Sb. Through its 6 Se, Sb shares edges with 4 Tl, 2 Th and 4 Sb, and corners with 6 Tl.", "No moments survive from a start with parallel spins.", "The band gap is direct, at Γ.", "In r²SCAN+rVV10, a gap as narrow as this crystal's is often half the real one, or less."], "on_the_method": {"known_error": "On compounds with a large volume per atom in our tests, it missed measured formation enthalpies by 0.06 eV per atom and volumes by 1.7% on average. Its competing phases and elements may have used any of our builds. Put on one zero, their energies agreed within 0.13 meV per atom in nine of ten, but about one magnetic run in fifty ended in another state."}}, "run_times": {"relaxation_and_ground_state": ["The learned potential PET-MAD, first guess at the structure, which DFT may not use (15 atoms): 11 s on 4 vCPUs (AMD EPYC).", "Our DFT code, r²SCAN+rVV10 single point, 4 runs (15 atoms): from 12 s (3×3×3 k-mesh, light settings) to 25 s (25 k-points, spin-polarised) on 4 vCPUs (Intel Xeon), summing to 72 s.", "Our DFT code, r²SCAN+rVV10 single point (15 atoms, 128 k-points): 13 s on 16 vCPUs (Intel Xeon).", "Our DFT code, r²SCAN+rVV10 relaxation, 2 runs (15 atoms): 12 s (108 k-points, 2 steps) and 17 s (50 k-points, 6 steps) on 16 vCPUs (Intel Xeon).", "Our DFT code, r²SCAN+rVV10 single point with band energies (15 atoms, 4×4×4 k-mesh, bands at 50 k-points): 18 s on 16 vCPUs (Intel Xeon).", "Our DFT code, r²SCAN+rVV10 single point with band energies (15 atoms, 4×4×4 k-mesh, bands at 3 k-points): 24 s on 4 vCPUs (Intel Xeon).", "Our DFT code, r²SCAN+rVV10+SOC single point with band energies, 2 runs (15 atoms, 3×3×3 k-mesh): 16 s (bands at 8 k-points) and 16 s (with a search for the band edges over many further k-points) on 16 vCPUs (Intel Xeon).", "Together these used 32 vCPU-minutes."]}}